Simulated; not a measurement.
{"formula": "ScCu2Zn10", "space_group": "Fmmm", "property": "electric field gradients and quadrupole couplings", "method": {"name": "r²SCAN", "program": "dft", "known_error": "In our tests on 74 crystals, 83 quadrupole couplings of various elements lay typically 10% from the measured ones, and within 25% four times in five, though small ones can be far off."}, "notes": ["The gradients are for atoms at rest. Vzz is the tensor's principal value of largest size. A coupling is the size of eQVzz/h, for the isotope's tabulated quadrupole moment Q (Stone, IAEA, INDC(NDS)-0833, 2021). A site's number counts its element's sites in the structure's order."], "caution": "Some of these results are doubtful; see the notes after them.", "values": {"sites": {"Sc": {"Vzz_1e21_V_per_m2": -0.84, "asymmetry": 0.33, "isotope": "45Sc", "quadrupole_coupling_size_MHz": 4.46, "highest_NQR_line_MHz": 0.946}, "Cu": {"Vzz_1e21_V_per_m2": -1.52, "asymmetry": 0.56, "Vzz_axis": "along a (towards a neighbouring Cu)", "isotope": "63Cu", "quadrupole_coupling_size_MHz": 8.1, "highest_NQR_line_MHz": 4.26}, "Zn1": {"Vzz_1e21_V_per_m2": 1.42, "asymmetry": 0.66, "isotope": "67Zn", "quadrupole_coupling_size_MHz": 4.2, "highest_NQR_line_MHz": 1.17}, "Zn2": {"Vzz_1e21_V_per_m2": 2.9, "asymmetry": 0.66, "isotope": "67Zn", "quadrupole_coupling_size_MHz": 8.57, "highest_NQR_line_MHz": 2.4}, "Zn3": {"Vzz_1e21_V_per_m2": 2.36, "asymmetry": 0.33, "isotope": "67Zn", "quadrupole_coupling_size_MHz": 6.97, "highest_NQR_line_MHz": 2.05}}}, "structure": {"cell": {"a": 4.96, "b": 12.2, "c": 12.231}, "sites": [["Sc", "4a", 0, 0, 0], ["Cu", "8e", 0.25, 0.25, 0], ["Zn", "8d", 0.25, 0, 0.25], ["Zn", "16m", 0, 0.1088, 0.3949], ["Zn", "16m", 0, 0.1775, 0.1702]], "relaxed_in": "r²SCAN", "starting_structure": "a calculated one from the Alexandria database"}, "ground_state": {"method": "r²SCAN", "program": "dft", "energy_above_hull_meV_per_atom": 8, "magnetic_order": "none"}, "notes_on_the_results": {"notes": ["At Cu, a coarser mesh of k-points changes the gradient by 10%.", "By Löwdin's projections, Cu's d orbitals hold 9.81 electrons, and dxy + dx²−y² − (dxz + dyz)/2 − dz² is +0.01, with z along the axis of Vzz. These counts move charge from anions to cations, so they compare only between sites with like neighbours, and to about 0.03 electron. A positive imbalance makes Vzz more positive, but uneven p orbitals, which aren't counted, often outweigh it.", "At Sc, Zn1, Zn2 and Zn3, a coarser mesh of k-points may change the gradient by up to a quarter, or by 0.04 × 10²¹ V/m² where it is small."]}, "run_times": {"this_property": ["r²SCAN single point with electric field gradients, 2 runs (13 atoms): 16 s (500 k-points) and 26 s (1,215 k-points) on 16 vCPUs (AMD EPYC).", "r²SCAN single point (13 atoms, 500 k-points): 20 s on 16 vCPUs (AMD EPYC).", "Together these used 17 vCPU-minutes."]}}